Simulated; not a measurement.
{"formula": "K3Pt2O4", "space_group": "Cmcm", "property": "effective masses", "method": {"name": "r²SCAN without spin–orbit coupling or phonons, as the bare bands' conductivity masses, averaged over each edge's carriers at 300 K", "program": "The DFT code and BoltzTraP2 26.3.1", "known_error": "Our tests don't cover masses that fail their checks, or that are from a gap under 0.1 eV."}, "notes": ["Carrier masses, by BoltzTraP2 on the DFT code's bands in r²SCAN without spin–orbit coupling, whose gap is 0.06 eV. They are averaged over the carriers in all of a band edge's valleys at 300 K, with one relaxation time. The figures in these notes are only a guide, and aren't given as values.", "Values are capped at 50 mₑ. A heavier mass is only rough, and the interpolation's noise can make it far too light.", "The remaining notes are on the crystal's structure and ground state.", "The ground state's two gaps alone don't show whether spin–orbit coupling has inverted the bands.", "r²SCAN can choose the wrong magnetic order, or give one to a crystal that really has none."], "caution": "Some of these results are doubtful; see the notes after them.", "values": {"electron_mass_mₑ": null, "hole_mass_mₑ": null}, "structure": {"cell": {"a": 6.06, "b": 9.278, "c": 11.522}, "sites": [["K", "4c", 0, 0.2825, 0.25], ["K", "8f", 0, 0.354, 0.5666], ["Pt", "4a", 0, 0, 0], ["Pt", "4c", 0, 0.9163, 0.25], ["O", "16h", 0.2094, 0.0878, 0.6139]], "relaxed_in": "r²SCAN", "starting_structure": "a measured one from the Crystallography Open Database"}, "ground_state": {"method": "r²SCAN", "program": "dft", "energy_above_hull_meV_per_atom": 0, "magnetic_order": "ferromagnetic", "kind_of_order_is_decided_in_this_method": false}, "notes_on_the_results": {"notes": ["Electrons, whose edge lies at Γ: 1.20 mₑ along c, 8.10 along a and 120 along b, with a harmonic mean of 3.12. Their density-of-states mass, that of one band with both spins which would hold as many carriers as all their valleys do, is 3.90 mₑ. At the edge's own wavevector, the next band of its spin lies 0.42 eV higher. Among the states within 0.1 eV of the edge, that vertical distance falls to about 0.18 eV. The other spin's edge lies about 2.65 eV higher.", "Holes, whose edge lies at Γ: 2.16 mₑ along c, 4.83 along a and 24.2 along b, with a harmonic mean of 4.21. Their density-of-states mass, that of one band with both spins which would hold as many carriers as all their valleys do, is 3.29 mₑ. At the edge's own wavevector, the next band of its spin lies 0.32 eV lower. Among the states within 0.1 eV of the edge, that vertical distance falls to about 0.09 eV. The other spin's edge lies about 0.11 eV lower.", "With a gap under 0.1 eV the masses are unsure, since a slight error in the levels could close it, or change a light mass greatly.", "The remaining notes are on the crystal's structure and ground state.", "The magnetic order is undecided, since the lowest states are too close to rank with confidence.", "In r²SCAN, a gap as narrow as this crystal's is often half the real one, or less."]}, "run_times": {"this_property": ["r²SCAN single point with band energies, 7 runs (18 atoms, 288 k-points, spin-polarised): from 24 s (bands at 2 k-points) to 74 s (bands at 248 k-points) on 16 vCPUs (AMD EPYC), summing to 5.8 min.", "BoltzTraP2, band interpolation and Boltzmann transport (18 atoms, 10 bands, 685 irreducible k-points): 19 s on 4 vCPUs (AMD EPYC).", "Together these used 95 vCPU-minutes."]}}